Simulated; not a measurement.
{"film": "amorphous In–Ga–Zn oxide (In:Ga:Zn = 3:1:2)", "defect": "one added H", "method": "Plane-wave PAW DFT in VASP 6.6.1, with the potentials In_d, Ga_d_GW, Zn, O and H, at 450 eV, in a periodic amorphous cell of about 72 metal atoms, made self-consistent at the one k-point (¼, ¼, ¼). Each run begins with a rough one in PBEsol, which in a charged cell gives a BRMIX warning, as it starts from neutral atoms. Every run is a single point at a structure that r²SCAN relaxed in our DFT code, in a cell that a learned potential had quenched. A defect's structure is a minimum from a search about one site. It needn't be the lowest there, nor its charge the stable one. The cell has one defect for about 100 O, and a uniform background cancels any charge. Its O are matched to the perfect film's by the least movement, which also names any vacant site, and a distance from the defect is from the nearest of that site and its H. r²SCAN and LAK are meta-GGAs, and HSE06 is a screened hybrid. A quadrupole coupling, as NMR sees it, is C_Q = eQV_zz/h, where V_zz is the largest principal value in size of the electric field gradient at the nucleus, with the atoms at rest and no spin. η is that tensor's asymmetry, from 0 to 1, and near 1 the sign of C_Q means little. Q is 2.85783 for ²H, −25.58 for ¹⁷O, 772 for ¹¹⁵In, 107 for ⁷¹Ga and 122 for ⁶⁷Zn, in mb (Pyykkö, Mol. Phys. 116, 1328, 2018), the last good to 8%. The cores are frozen, so their polarisation is left out. The atoms described are any H, any hydroxyl's O, the nearest metal to any H on metal and, where electrons are trapped, the nearby metal or pair of metals whose spheres gain most s electrons in r²SCAN. Beside an H, those must also match the metals that hold the electrons in our DFT code. If that leaves no O or no metal, the most changed one is added, which is that within 4 Å whose 1s level the defect moves most, up or down. In, Ga and Zn count as bonded to O within 2.65, 2.35 and 2.5 Å, and to H within 2.45, 2.2 and 2.25, and H to O within 1.3.", "film's_making": "The film is modelled by 7 cubic, periodic and stoichiometric cells of 168 atoms, with no surface and no hydrogen of their own. A learned potential cooled each from a melt, at 10 K/ps from 1,900 to 700 K, at no pressure. 1 more of this film's cells was dropped for beginning to crystallise. r²SCAN relaxed the cells to zero pressure, though a cube keeps a shear stress of about 1 GPa, and aged them: it put a vacancy (neutral, and +2) or a proton at each O, or a hydride beside each metal atom, relaxed, undid that and relaxed again, and kept any form that was over 0.04 eV lower with no O–O or metal–metal bond. A wider search can still find lower ones. A sputtered or ALD film isn't made so, and its structure may differ.", "known_errors": "Against PySCF's r²SCAN with all electrons in 11 small molecules, the gradients at In, Ga and Zn were on average 10 to 12% too small with the usual potentials, and 2 to 4% with semicore ones, which free the next s and p shells. With either they were about 4% too small at O, and 3% too large at H. In four cells of amorphous InGaZnO₄, semicore potentials raised In's by 10%, Ga's by 9% and Zn's by 4%. No value here is corrected for that. In five defects' cells with the usual potentials, a cutoff of 600 eV or four k-points moved an element's in r²SCAN by under 1% on average. No larger cell was tried, and no second code has repeated a film.", "lab_check": "Against seven measured couplings of Zn, Ga and O in crystalline oxides and hydroxides, r²SCAN's median miss was 20%, which misses our bar of 15%, LAK's 20% and HSE06's 18%. r²SCAN's were 20 to 26% too small at three Ga, 43% at the one Zn, and up to 17% too large at three O. With semicore potentials, which we tried afterwards, its median miss was 18%. We found none at In or H, or in a film.", "series": "Quadrupole couplings: added H atoms in amorphous In–Ga–Zn oxide (In:Ga:Zn = 3:1:2)", "cell": {"name": "cell 5, site 79", "atoms_with_no_defect": "In36 Ga12 Zn24 O96", "side_Å": 13.01, "film's_density_g/cm³": 6.19}, "charge": "−1", "hydrogen_is": "a hydroxyl", "atoms_within_4_Å_of_the_defect_or_described_below,_by_their_numbers_in_this_cell,_xyz_in_Å": "H 168: 0.00 0.00 0.00; O 149: 0.57 -0.66 -0.44; O 133: -0.42 1.12 1.61; Zn 62: 1.46 -1.78 0.88; O 159: -2.07 1.52 -0.77; O 97: 2.00 1.85 -0.45; Ga 37: 2.54 0.26 -1.29; In 20: 0.06 -1.65 -2.37; Ga 45: -1.91 2.00 1.02; In 24: 1.56 1.97 1.68; Zn 61: -0.24 -0.16 3.10; O 79: -1.68 -1.57 2.22; Zn 65: -2.21 -2.44 0.49; O 107: -1.38 -0.34 -3.07; O 74: 1.36 -1.48 2.76; O 112: 3.20 -1.35 -0.26; O 105: 2.00 -0.63 -2.80; O 162: -1.29 -3.05 -1.28; In 35: -3.08 0.14 -1.89; O 138: -3.47 -1.12 -0.28; Zn 57: 1.42 3.16 -1.90", "about_this_form": ["In r²SCAN this form's highest filled level lies over the conduction edge or within 0.3 eV of it, so in a larger cell the band may take its electrons.", "Its H is bonded as at charge +1, and metals nearby trap the two further electrons. Except in Ga-rich films with no In, such forms nearly always lie over their site's form at +1 in HSE06, even with the Fermi level at the conduction edge."], "nuclei": [{"nucleus": "²H of atom 168", "is": "a hydroxyl's H", "neighbours_(and_how_many_O_each_metal_has)": "nearest O at 0.980 and 2.00 Å; its O has Zn at 1.94 Å (4 O), In at 2.23 Å (6 O), Ga at 2.33 Å (5 O)", "C_Q_MHz": {"r²SCAN": 0.252, "LAK": 0.251, "HSE06": 0.253}, "η": {"r²SCAN": 0.01, "LAK": 0.01, "HSE06": 0.01}}, {"nucleus": "¹⁷O of atom 149", "is": "a hydroxyl's O", "neighbours_(and_how_many_O_each_metal_has)": "Zn at 1.94 Å (4 O), In at 2.23 Å (6 O), Ga at 2.33 Å (5 O); H at 0.980 Å", "from_the_defect_Å": 0.98, "in_the_perfect_film": "Zn at 1.92 Å (4 O), Ga at 1.92 Å (5 O), In at 2.05 Å (6 O)", "moved_from_there_Å": 0.44, "in_the_perfect_film_in_r²SCAN": {"C_Q_MHz": 4.45, "η": 0.25}, "C_Q_MHz": {"r²SCAN": -5.39, "LAK": -5.59, "HSE06": -5.44}, "η": {"r²SCAN": 0.54, "LAK": 0.49, "HSE06": 0.55}}, {"nucleus": "¹¹⁵In of atom 24", "is": "a metal with a share of the trapped electrons", "neighbours": "O at 2.08, 2.16, 2.17 and 2.57 Å; nearest metal Zn at 3.14 Å", "from_the_defect_Å": 3.02, "in_the_perfect_film": "O at 2.05, 2.07, 2.09, 2.15 and 2.33 Å; nearest metal Zn at 3.11 Å", "moved_from_there_Å": 0.26, "s_electrons_gained_in_r²SCAN": 0.18, "in_the_perfect_film_in_r²SCAN": {"C_Q_MHz": 270, "η": 0.18}, "C_Q_MHz": {"r²SCAN": -193, "LAK": -211, "HSE06": -214}, "η": {"r²SCAN": 0.45, "LAK": 0.39, "HSE06": 0.45}}], "other_atoms_within_4_Å": {"columns": "the atom (and its neighbours), its distance from the defect in Å, C_Q in MHz in the perfect film in r²SCAN, the same here in r²SCAN, LAK and HSE06, and η here in r²SCAN", "rows": ["O 133 (InGaZn) 2.00 5.38 -4.38 -4.09 -4.49 0.86", "Zn 62 (4 O) 2.46 26.8 24.4 24.8 25.3 0.77", "O 159 (In2Ga) 2.68 4.69 4.47 4.02 4.74 0.41", "O 97 (In2GaZn) 2.76 2.22 3.28 3.06 3.27 0.48", "Ga 37 (5 O) 2.85 32.7 -26.6 -26.8 -27.6 0.27", "In 20 (6 O) 2.89 -283 -115 -115 -121 0.80", "Ga 45 (4 O) 2.95 15.5 11.7 11.8 12.6 0.38", "Zn 61 (5 O, was 6 O) 3.11 14.7 12.6 13.0 12.6 0.31", "O 79 (InZn3) 3.20 1.73 2.96 2.79 3.11 0.41", "Zn 65 (4 O) 3.32 32.1 32.6 33.3 32.7 0.24", "O 107 (In2Ga) 3.38 5.62 5.76 5.31 6.04 0.46", "O 74 (In2Zn2) 3.41 3.37 1.37 -1.30 1.45 0.96", "O 112 (Ga2Zn2) 3.48 3.40 -2.73 -2.69 -2.82 0.97", "O 105 (InGaZn, was InGaZn2) 3.50 3.39 -3.13 -3.01 -3.23 0.72", "O 162 (In3Zn) 3.55 1.60 1.99 1.93 2.06 0.62", "In 35 (4 O, was 5 O) 3.61 -301 -301 -299 -317 0.96", "O 138 (InGaZn) 3.66 5.61 5.58 5.17 5.81 0.30", "Zn 57 (4 O) 3.95 15.9 13.7 13.9 14.0 0.96"]}, "run_times": ["r²SCAN ground state, with core levels and field gradients, in VASP, 2 runs (168 to 169 atoms): 627 to 686 s each on 16 vCPUs (AMD EPYC).", "LAK ground state, with core levels and field gradients, in VASP (169 atoms): 1,566 s on 16 vCPUs (AMD EPYC).", "HSE06 ground state, with core levels and field gradients, in VASP (169 atoms): 4,738 s on 16 vCPUs (Intel Xeon)."]}